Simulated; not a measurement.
{"formula": "CaCrO3", "space_group": "P-1", "property": "band gap", "method": {"name": "HSE06, without phonons or spin–orbit coupling", "program": "dft", "known_error": "In our tests on 44 magnetic insulators of 3d metals, HSE06 missed the measured gap, mostly an edge of absorption, by 0.7 eV on average, and was usually too wide."}, "notes": ["The least direct gap is taken within one spin.", "HSE06's band edges were sought on its k-mesh, at points where the ground state's bands lie at or near their edges, and where its own levels pointed to a narrower gap. So a place that symmetry doesn't fix is usually taken from those bands, and is only rough.", "Coordinates of k are in the reciprocal axes of the conventional cell.", "The remaining notes are on the crystal's structure and ground state.", "r²SCAN+U can choose the wrong magnetic order, or give one to a crystal that really has none."], "caution": "The crystal's structure or ground state is in some doubt; see the notes after the results.", "values": {"band_gap_eV": 2.34, "gap_type": "indirect", "valence_top_at": "near k = (0.21, −0.54, 0.47)", "conduction_bottom_at": "near k = (0.18, −0.41, 0.09)", "least_direct_gap_eV": 2.4, "least_direct_gap_at": "zone-boundary point k = (0, 0.5, −0.5)", "sizes_of_the_largest_moments_within_atomic_spheres_μB": {"Cr": 1.71}}, "measured": ["Measured on CaCrO3 (perovskite, Pnma): ordered moment 1.2 μB (for Cr, quoted experimental value)."], "structure": {"cell": {"a": 5.12, "b": 5.214, "c": 5.689, "alpha": 92.33, "beta": 113.9, "gamma": 118.86}, "sites": [["Ca", "2i", 0.2263, 0.3598, 0.0987], ["Cr", "2i", 0.1845, 0.8293, 0.5236], ["O", "2i", 0.0426, 0.98, 0.7199], ["O", "2i", 0.2505, 0.568, 0.7134], ["O", "2i", 0.3334, 0.8196, 0.2761]], "relaxed_in": "r²SCAN+U (U = 1 eV on Cr)", "starting_structure": "a calculated one from the Alexandria database"}, "ground_state": {"method": "r²SCAN+U", "program": "dft", "energy_above_hull_meV_per_atom": 97, "band_gap_eV": 0.67, "magnetic_order": "ferromagnetic"}, "notes_on_the_results": {"notes": ["Both edges belong to the majority spin.", "The remaining notes are on the crystal's structure and ground state.", "Another structure of this formula, one from the Materials Project in space group Pnma, lies 52 meV per atom below the crystal."]}, "run_times": {"this_property": ["HSE06 single point with band energies (10 atoms, 4×4×4 k-mesh, bands at 4 k-points, spin-polarised): 28 s on 16 vCPUs (AMD EPYC)."]}}